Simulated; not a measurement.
{"molecule": "ScH(OiPr)2", "what": "How hydridodiisopropoxoscandium ionises, takes up an electron and breaks into ions, in the gas", "formula": "C6H15O2Sc", "ligands": {"OiPr": "isopropoxo"}, "about": "Each species is calculated as one molecule in vacuum, in its lowest form found. Molecules are chosen to fill series, and some have never been made.", "series": ["The ions of MH(OiPr)2, in the gas", "The ions of Sc(OiPr)2X, in the gas", "The ions of ScHX2, in the gas", "Ions by the loss of H from MH(OiPr)2, in the gas", "Ions by the loss of X from Sc(OiPr)2X, in the gas", "Ions by the loss of H from ScHX2, in the gas", "Ions by the loss of OiPr from MH(OiPr)2, in the gas", "Ions by the loss of OiPr from Sc(OiPr)2X, in the gas", "Ions by the loss of X from ScHX2, in the gas"], "method": {"program": "PySCF 2.15.1, with density fitting. Our own code converges most of its orbitals, by direct minimisation, moves the atoms, and does some of its sums in a faster order.", "structures": "Relaxed in ωB97X-D3(BJ) and def2-TZVP (def2-SVP on C and H past 12 atoms), with core potentials beyond Kr, and with diffuse s and p functions for an anion. Differences of its forces gave the harmonic vibrations. Hirshfeld's charges and spins rest on spherical, spin-restricted Hartree–Fock atoms in their ground configurations, with fractional fillings.", "search": "A neutral's shapes, conformers and spins were searched with the learned potential OrbMol-v2, and then with DFT. Each ion was relaxed in its likely spins, first in def2-SVP, from the neutral's structure, from forms that the potential proposed and, with up to 8 atoms, from stretched and bent ones. It's the lowest form that any start reached, even if its bonds changed. Other isomers weren't searched for, and may lie lower.", "energies": "Differences of single points on those structures, with all electrons and scalar relativity (X2C), in x2c-TZVPPall with diffuse s, p and d functions (on H, x2c-TZVPall with a diffuse s). Each electronic state is the lowest found in ωB97X-D3(BJ), and the other methods start from it. Open shells are unrestricted, and so is a singlet where that was found to lower it. The main method is ωB97M-V, whose VV10 term is added after convergence, and B2GP-PLYP is a double hybrid. Each species has the spin that is lowest in ωB97M-V, unless all three other functionals put another lower. PBE0, and r²SCAN more so, tend to spread a hole or an extra electron too widely, which makes such ions too stable. An anion counts only if it holds its electron, in ωB97M-V and at its own structure, since the energy of one that doesn't depends on the basis.", "shared_terms": "Every method's value includes the same spin–orbit shift, from two-component X2C with Boettger's screening, in a split-valence basis, with 30% exact and 70% non-collinear Slater exchange, whose spin part is scaled where a transition metal's spin would otherwise change. In tests that scaling itself lowered a state by up to 0.14 eV (2% of an ionisation energy), and which states had it isn't recorded. The shift can also miss much of a degenerate level's lowering, which matters most in small radicals of heavy metals. Adiabatic values and thresholds are for 0 K, with the same unscaled zero-point energies. Vertical ones have none. An affinity is positive where the anion lies below the neutral.", "neutrals_whose_search_was_refined_in_PBE0-D3(BJ)_in_dft": ["ScH(OiPr)2", "Sc(OiPr)2", "OiPr"]}, "checks_against_measurements": ["On 24 measured vertical ionisation energies of transition metals' compounds (d⁰ and d¹⁰ halides and oxides, metallocenes and two carbonyls), ωB97M-V is off by a mean of 0.22 eV (2.3%), which passes the limit of 5% that was set beforehand, as do its trends. It had no case like this one, so this counts as unchecked.", "On 23 measured adiabatic ionisation energies of transition metals' compounds (small oxides, carbonyls, Cp compounds and three monofluorides), ωB97M-V is off by a mean of 0.22 eV (2.9%), which passes the limit of 5% that was set beforehand, as do its trends. It had no case like this one, so this counts as unchecked.", "On 36 measured adiabatic electron affinities of transition metals' compounds (mostly oxides and carbonyls, with only two halides), ωB97M-V is off by a mean of 0.20 eV (9.8%), which passes the limit of 12% that was set beforehand, as do its trends. It had no case like this one, so this counts as unchecked.", "On 14 measured vertical detachment energies (two thirds of them of metal halides' closed-shell anions), ωB97M-V is off by a mean of 0.13 eV (2.7%), but that is too few to judge. It gave no value for 1 more. Its mean signed error is -2.0%, and its largest is 0.22 eV. Its differences between related molecules are 17% off, and 5 of the 5 that are clearly not zero have the right sign. The other methods' mean errors are PBE0-D3(BJ) 11.1% on 14, r²SCAN-D4 15.0% on 14, B2GP-PLYP-D3(BJ) 5.4% on 14, CCSD(T) 1.2% on 14.", "On 16 measured thresholds of dissociative ionisation (of halomethanes, three hydrides and three carbonyls), ωB97M-V is off by a mean of 0.25 eV (2.1%), which passes the limit of 3% that was set beforehand, as do its trends. It had no case like this one, so this counts as unchecked.", "Vertical affinities and the other thresholds have no check of their own."], "check_of_the_search": "120 of these molecules, of up to 25 atoms, were drawn at random and calculated again from other starts, with twice the search. Of 63 main-group ones, 59 kept their ionisation energies and adiabatic affinity within 0.05 eV (about 0.5% of an ionisation energy), and in 1 a value changed by over 0.2 eV or only one search found the ion. Of 57 with a transition metal, 54 kept their ionisation energies and adiabatic affinity within 0.05 eV (about 0.5% of an ionisation energy), and in none a value changed by over 0.2 eV or only one search found the ion.", "check_in_a_second_code": "Psi4 1.11 repeated ωB97M-V's single points for 56 small molecules drawn at random, from its own first guess and with no search for the electronic state. Of 99 adiabatic ionisation energies and affinities, 88 agree within 0.02 eV (about 0.2% of an ionisation energy, or 1% of an affinity), and 9 differ by over 0.1 eV. In 8 of those Psi4's total energies are the higher, as they would be if it stopped in a higher state. The median difference is 0.3 meV. ", "ionisation": {"vertical_ionisation_energy": {"eV": {"ωB97M-V": 9.32, "PBE0-D3(BJ)": 8.83, "r²SCAN-D4": 8.47, "B2GP-PLYP-D3(BJ)": 9.03}, "agreement": "They agree on its sign, and span 0.85 eV (9% of ωB97M-V's).", "of_which_eV": {"spin–orbit": 0.0}}, "adiabatic_ionisation_energy": {"the_ion_is": "rearranged", "eV": {"ωB97M-V": 7.31, "PBE0-D3(BJ)": 7.2, "r²SCAN-D4": 7.23, "B2GP-PLYP-D3(BJ)": 7.4}, "agreement": "They agree on its sign, and span 0.20 eV (3% of ωB97M-V's).", "of_which_eV": {"zero-point": 0.19, "spin–orbit": 0.0}}, "the_ion's_relaxation_from_the_neutral's_structure_in_ωB97M-V_eV": -2.2, "the_orbital_that_is_emptied_in_ωB97M-V": {"percent_on": {"H 1s": 66, "Sc 4s": 11, "O 2p": 10, "Sc 3d": 6, "beyond the free atoms' filled and partly filled shells": 4}, "rms_radius_Å": 1.6, "without_that_electron_it_is_a": "doublet"}, "notes": ["ScH(OiPr)2⁺ has 1 stretched or broken Sc–H bond (2.86 Å) and 1 new O–H contact at a bonding distance (0.97 Å).", "A spectrum is unlikely to show the adiabatic value, since that form is so unlike the neutral, and a barrier may lie between them.", "In the search's def2-SVP, the lowest form with the neutral's bonds is a doublet 1.4 eV higher, which may not be a minimum."]}, "attachment": {"vertical_electron_affinity": {"eV": {"ωB97M-V": 0.1, "PBE0-D3(BJ)": 0.28, "r²SCAN-D4": 0.37, "B2GP-PLYP-D3(BJ)": 0.14}, "agreement": "They agree on its sign, and span 0.27 eV (270% of ωB97M-V's).", "of_which_eV": {"spin–orbit": 0.0}}, "adiabatic_electron_affinity": {"eV": {"ωB97M-V": 0.35, "PBE0-D3(BJ)": 0.5, "r²SCAN-D4": 0.59, "B2GP-PLYP-D3(BJ)": 0.38}, "agreement": "They agree on its sign, and span 0.24 eV (69% of ωB97M-V's).", "of_which_eV": {"zero-point": 0.07, "spin–orbit": 0.0}}, "anion's_vertical_detachment_energy": {"eV": {"ωB97M-V": 0.55, "PBE0-D3(BJ)": 0.68, "r²SCAN-D4": 0.72, "B2GP-PLYP-D3(BJ)": 0.58}, "agreement": "They agree on its sign, and span 0.17 eV (31% of ωB97M-V's).", "of_which_eV": {"spin–orbit": 0.0}}, "the_ion's_relaxation_from_the_neutral's_structure_in_ωB97M-V_eV": -0.19, "the_extra_electron's_orbital_in_the_relaxed_anion_in_ωB97M-V": {"percent_on": {"Sc 3d": 38, "Sc 4s": 31, "beyond the free atoms' filled and partly filled shells": 27}, "rms_radius_Å": 2.3, "without_that_electron_it_is_a": "singlet"}}, "breaking": {"a_threshold_is": "The least energy that an electron has to bring, for two parts at rest in their lowest forms. An ion can appear later than that, since no barrier or rate of breaking is calculated, and attachment happens only at the molecule's resonances, which aren't calculated either. A negative threshold means that the step gives out energy. To break a bond into neutrals or an ion pair, an electron usually has to excite the molecule first, which can take several eV more than the energy given. Only the breaks that are listed were calculated, and another, such as one within a ligand or the loss of H2 or HX, may need less.", "breaks": [{"parts": [{"species": "Sc(OiPr)2", "name": "diisopropoxoscandium", "spins": {"Sc(OiPr)2": "doublet", "Sc(OiPr)2⁺": "singlet", "Sc(OiPr)2⁻": "singlet"}, "in_ωB97M-V_eV": {"adiabatic ionisation energy": 5.52, "adiabatic electron affinity": 0.69}}, {"species": "H", "name": "hydrogen atom", "spins": {"H": "doublet", "H⁺": "singlet", "H⁻": "singlet"}, "in_ωB97M-V_eV": {"adiabatic ionisation energy": 13.45, "adiabatic electron affinity": 0.76}}], "thresholds": [{"bond dissociation energy at 0 K": "ScH(OiPr)2 → Sc(OiPr)2 + H", "eV": {"ωB97M-V": 3.12, "PBE0-D3(BJ)": 2.9, "r²SCAN-D4": 2.94, "B2GP-PLYP-D3(BJ)": 3.0}, "agreement": "They agree on its sign, and span 0.22 eV (7% of ωB97M-V's).", "of_which_eV": {"zero-point": -0.14, "spin–orbit": 0.0}}, {"dissociative ionisation": "e⁻ + ScH(OiPr)2 → Sc(OiPr)2⁺ + H + 2 e⁻", "eV": {"ωB97M-V": 8.64, "PBE0-D3(BJ)": 8.43, "r²SCAN-D4": 8.38, "B2GP-PLYP-D3(BJ)": 8.52}, "agreement": "They agree on its sign, and span 0.26 eV (3% of ωB97M-V's).", "of_which_eV": {"zero-point": -0.11, "spin–orbit": 0.0}, "dissociation_energy_of_ScH(OiPr)2⁺_into_these_in_ωB97M-V_eV": 1.33}, {"dissociative ionisation": "e⁻ + ScH(OiPr)2 → Sc(OiPr)2 + H⁺ + 2 e⁻", "eV": {"ωB97M-V": 16.58, "PBE0-D3(BJ)": 16.54, "r²SCAN-D4": 16.55, "B2GP-PLYP-D3(BJ)": 16.57}, "agreement": "They agree on its sign, and span 0.04 eV (0% of ωB97M-V's).", "of_which_eV": {"zero-point": -0.14, "spin–orbit": 0.0}, "dissociation_energy_of_ScH(OiPr)2⁺_into_these_in_ωB97M-V_eV": 9.27}, {"dissociative attachment": "e⁻ + ScH(OiPr)2 → Sc(OiPr)2⁻ + H", "eV": {"ωB97M-V": 2.43, "PBE0-D3(BJ)": 2.33, "r²SCAN-D4": 2.43, "B2GP-PLYP-D3(BJ)": 2.36}, "agreement": "They agree on its sign, and span 0.10 eV (4% of ωB97M-V's).", "of_which_eV": {"zero-point": -0.18, "spin–orbit": 0.0}, "dissociation_energy_of_ScH(OiPr)2⁻_into_these_in_ωB97M-V_eV": 2.78}, {"dissociative attachment": "e⁻ + ScH(OiPr)2 → Sc(OiPr)2 + H⁻", "eV": {"ωB97M-V": 2.36, "PBE0-D3(BJ)": 2.32, "r²SCAN-D4": 2.26, "B2GP-PLYP-D3(BJ)": 2.49}, "agreement": "They agree on its sign, and span 0.23 eV (10% of ωB97M-V's).", "of_which_eV": {"zero-point": -0.14, "spin–orbit": 0.0}, "dissociation_energy_of_ScH(OiPr)2⁻_into_these_in_ωB97M-V_eV": 2.71}, {"ion pair": "e⁻ + ScH(OiPr)2 → Sc(OiPr)2⁺ + H⁻ + e⁻", "eV": {"ωB97M-V": 7.88, "PBE0-D3(BJ)": 7.85, "r²SCAN-D4": 7.7, "B2GP-PLYP-D3(BJ)": 8.02}, "agreement": "They agree on its sign, and span 0.32 eV (4% of ωB97M-V's).", "of_which_eV": {"zero-point": -0.11, "spin–orbit": 0.0}}]}, {"parts": [{"species": "ScH(OiPr)", "name": "hydrido(isopropoxo)scandium", "spins": {"ScH(OiPr)": "doublet", "ScH(OiPr)⁺": "singlet", "ScH(OiPr)⁻": "singlet"}, "in_ωB97M-V_eV": {"adiabatic ionisation energy": 5.94, "adiabatic electron affinity": 0.63}}, {"species": "OiPr", "name": "isopropoxyl radical", "spins": {"OiPr": "doublet", "OiPr⁺": "singlet", "OiPr⁻": "singlet"}, "in_ωB97M-V_eV": {"adiabatic ionisation energy, to OiPr⁺ (rearranged)": 5.56, "adiabatic electron affinity": 1.72}, "notes": ["OiPr⁺ has 1 stretched or broken C–H bond (1.89 Å) and 1 new O–H contact at a bonding distance (0.98 Å).", "In the search's def2-SVP, the lowest form with the neutral's bonds is a triplet 4.2 eV higher, which may not be a minimum."]}], "thresholds": [{"bond dissociation energy at 0 K": "ScH(OiPr)2 → ScH(OiPr) + OiPr", "eV": {"ωB97M-V": 5.08, "PBE0-D3(BJ)": 4.93, "r²SCAN-D4": 4.93, "B2GP-PLYP-D3(BJ)": 5.25}, "agreement": "They agree on its sign, and span 0.32 eV (6% of ωB97M-V's).", "of_which_eV": {"zero-point": -0.12, "spin–orbit": 0.0}}, {"dissociative ionisation": "e⁻ + ScH(OiPr)2 → ScH(OiPr)⁺ + OiPr + 2 e⁻", "eV": {"ωB97M-V": 11.03, "PBE0-D3(BJ)": 10.88, "r²SCAN-D4": 10.82, "B2GP-PLYP-D3(BJ)": 11.19}, "agreement": "They agree on its sign, and span 0.37 eV (3% of ωB97M-V's).", "of_which_eV": {"zero-point": -0.08, "spin–orbit": 0.0}, "dissociation_energy_of_ScH(OiPr)2⁺_into_these_in_ωB97M-V_eV": 3.72}, {"dissociative ionisation": "e⁻ + ScH(OiPr)2 → ScH(OiPr) + OiPr⁺ (rearranged) + 2 e⁻", "eV": {"ωB97M-V": 10.65, "PBE0-D3(BJ)": 10.58, "r²SCAN-D4": 10.62, "B2GP-PLYP-D3(BJ)": 10.84}, "agreement": "They agree on its sign, and span 0.26 eV (2% of ωB97M-V's).", "of_which_eV": {"zero-point": -0.06, "spin–orbit": 0.0}, "dissociation_energy_of_ScH(OiPr)2⁺_into_these_in_ωB97M-V_eV": 3.34}, {"dissociative attachment": "e⁻ + ScH(OiPr)2 → ScH(OiPr)⁻ + OiPr", "eV": {"ωB97M-V": 4.45, "PBE0-D3(BJ)": 4.28, "r²SCAN-D4": 4.25, "B2GP-PLYP-D3(BJ)": 4.61}, "agreement": "They agree on its sign, and span 0.36 eV (8% of ωB97M-V's).", "of_which_eV": {"zero-point": -0.16, "spin–orbit": 0.0}, "dissociation_energy_of_ScH(OiPr)2⁻_into_these_in_ωB97M-V_eV": 4.8}, {"dissociative attachment": "e⁻ + ScH(OiPr)2 → ScH(OiPr) + OiPr⁻", "eV": {"ωB97M-V": 3.36, "PBE0-D3(BJ)": 3.3, "r²SCAN-D4": 3.26, "B2GP-PLYP-D3(BJ)": 3.47}, "agreement": "They agree on its sign, and span 0.21 eV (6% of ωB97M-V's).", "of_which_eV": {"zero-point": -0.17, "spin–orbit": 0.0}, "dissociation_energy_of_ScH(OiPr)2⁻_into_these_in_ωB97M-V_eV": 3.71}, {"ion pair": "e⁻ + ScH(OiPr)2 → ScH(OiPr)⁺ + OiPr⁻ + e⁻", "eV": {"ωB97M-V": 9.3, "PBE0-D3(BJ)": 9.26, "r²SCAN-D4": 9.15, "B2GP-PLYP-D3(BJ)": 9.41}, "agreement": "They agree on its sign, and span 0.26 eV (3% of ωB97M-V's).", "of_which_eV": {"zero-point": -0.13, "spin–orbit": 0.0}}]}], "notes": ["In ωB97M-V the lowest dissociative ionisation here is e⁻ + ScH(OiPr)2 → Sc(OiPr)2⁺ + H + 2 e⁻, at 8.64 eV. It's the lowest in the other methods too.", "In ωB97M-V the lowest dissociative attachment here is e⁻ + ScH(OiPr)2 → Sc(OiPr)2 + H⁻, at 2.36 eV. Another is lower in B2GP-PLYP-D3(BJ)."]}, "structures": [{"species": "ScH(OiPr)2", "spin": "singlet", "in_ωB97X-D3(BJ)": {"parts": [{"part": "Sc", "count": 1, "Hirshfeld_charge_e": 0.72}, {"part": "H", "count": 1, "distances_Å": {"Sc–H": 1.861}, "Hirshfeld_charge_e": -0.25}, {"part": "OiPr", "count": 2, "distances_Å": {"Sc–O": 1.859}, "Hirshfeld_charge_e": -0.23}], "angles_degrees": {"H–Sc–O": [119], "O–Sc–O": [122]}, "zero_point_energy_eV": 5.495, "atoms_Å": "Sc 0.000 0.000 0.000; H 1.706 0.594 -0.448; C -3.574 -0.842 -1.186; C -2.484 -0.241 -2.070; C -2.171 -1.118 -3.279; O -1.312 -0.037 -1.317; H -3.768 -0.195 -0.317; H -3.258 -1.832 -0.815; H -4.516 -0.966 -1.744; H -2.829 0.746 -2.434; H -3.062 -1.250 -3.913; H -1.373 -0.665 -3.886; H -1.832 -2.114 -2.948; C -0.378 -2.520 3.144; C -0.900 -1.105 2.909; C -2.423 -1.063 2.806; O -0.325 -0.577 1.738; H -0.687 -3.181 2.317; H 0.722 -2.519 3.196; H -0.771 -2.936 4.085; H -0.584 -0.469 3.758; H -2.895 -1.433 3.730; H -2.764 -1.689 1.965; H -2.769 -0.032 2.631"}}, {"species": "ScH(OiPr)2⁺", "spin": "doublet", "⟨S²⟩_in_ωB97M-V": 0.75, "starts_relaxed": {"by the learned potential": 32, "by DFT": 4}, "in_ωB97X-D3(BJ)": {"parts": [{"part": "Sc", "count": 1, "Hirshfeld_charge_e": 0.76, "Hirshfeld_spin": 0.97}, {"part": "H", "count": 1, "distances_Å": {"Sc–H": 2.859}, "Hirshfeld_charge_e": 0.22, "Hirshfeld_spin": 0.0}, {"part": "OiPr", "count": 1, "distances_Å": {"Sc–O": 2.135}, "Hirshfeld_charge_e": 0.16, "Hirshfeld_spin": 0.02}, {"part": "OiPr", "count": 1, "distances_Å": {"Sc–O": 1.801}, "Hirshfeld_charge_e": -0.14, "Hirshfeld_spin": 0.01}], "angles_degrees": {"H–Sc–O": [15, 122], "O–Sc–O": [111]}, "zero_point_energy_eV": 5.686, "atoms_Å": "Sc 0.000 0.000 0.000; H 2.374 1.511 -0.506; C 3.544 1.620 1.806; C 2.085 1.845 1.467; C 1.671 3.299 1.362; O 1.781 1.163 0.176; H 3.787 0.548 1.844; H 3.764 2.058 2.791; H 4.202 2.113 1.071; H 1.436 1.316 2.181; H 1.815 3.794 2.334; H 0.610 3.392 1.084; H 2.285 3.835 0.620; C -1.295 1.478 3.453; C -2.082 0.816 2.330; C -2.827 -0.431 2.783; O -1.189 0.471 1.268; H -1.969 1.784 4.267; H -0.554 0.776 3.870; H -0.775 2.379 3.091; H -2.802 1.542 1.913; H -3.374 -0.886 1.944; H -2.124 -1.173 3.194; H -3.557 -0.178 3.567"}}, {"species": "ScH(OiPr)2⁻", "spin": "doublet", "⟨S²⟩_in_ωB97M-V": 0.75, "starts_relaxed": {"by the learned potential": 32, "by DFT": 3}, "in_ωB97X-D3(BJ)": {"parts": [{"part": "Sc", "count": 1, "Hirshfeld_charge_e": 0.08, "Hirshfeld_spin": 0.92}, {"part": "H", "count": 1, "distances_Å": {"Sc–H": 1.916}, "Hirshfeld_charge_e": -0.29, "Hirshfeld_spin": 0.01}, {"part": "OiPr", "count": 2, "distances_Å": {"Sc–O": 1.918}, "Hirshfeld_charge_e": -0.39, "Hirshfeld_spin": 0.04}], "angles_degrees": {"H–Sc–O": [111], "O–Sc–O": [116]}, "zero_point_energy_eV": 5.427, "atoms_Å": "Sc 0.000 0.000 0.000; H 1.097 1.571 -0.048; C -3.756 -0.562 -1.035; C -2.668 0.070 -1.910; C -2.506 -0.693 -3.230; O -1.464 0.128 -1.232; H -3.866 0.007 -0.098; H -3.469 -1.594 -0.771; H -4.733 -0.587 -1.550; H -3.000 1.104 -2.161; H -3.447 -0.709 -3.809; H -1.721 -0.222 -3.841; H -2.196 -1.731 -3.024; C -0.603 -2.187 3.475; C -1.085 -0.816 2.987; C -2.610 -0.790 2.829; O -0.463 -0.476 1.799; H -0.868 -2.961 2.736; H 0.493 -2.184 3.580; H -1.053 -2.454 4.448; H -0.818 -0.070 3.770; H -3.124 -1.019 3.780; H -2.921 -1.530 2.072; H -2.936 0.204 2.483"}}], "run_times": ["ωB97X-D3(BJ) relaxations of a neutral species, with its vibrations, and its single points in four functionals and with spin–orbit coupling, and its ions at that structure, its Hartree–Fock orbitals and its dipole in small fields, in PySCF, 2 runs (23 to 24 atoms): 1,717 to 2,503 s each on 8 vCPUs (AMD EPYC, Intel Xeon).", "search over the ions' shapes, conformers and spins, with the learned potential OrbMol-v2, 4 runs (11 to 24 atoms): 51 to 151 s each on 4 vCPUs (AMD EPYC).", "ωB97X-D3(BJ) relaxations of a cation, with its vibrations, and its single points in four functionals and with spin–orbit coupling, in PySCF, 2 runs (23 to 24 atoms): 1,317 to 3,583 s each on 8 vCPUs (AMD EPYC).", "ωB97X-D3(BJ) relaxations of an anion, with its vibrations, and its single points in four functionals and with spin–orbit coupling, in PySCF, 2 runs (23 to 24 atoms): 2,449 to 3,340 s each on 8 vCPUs (AMD EPYC).", "ωB97X-D3(BJ) relaxations of a neutral species, with its vibrations, and its single points in four functionals and with spin–orbit coupling, and its ions at that structure, its Hartree–Fock orbitals and its dipole in small fields, in PySCF, 3 runs (1 to 13 atoms): 6 to 1,459 s each on 4 vCPUs (AMD EPYC).", "ωB97X-D3(BJ) relaxations of a cation, with its vibrations, and its single points in four functionals and with spin–orbit coupling, in PySCF, 3 runs (1 to 13 atoms): 4 to 461 s each on 4 vCPUs (AMD EPYC).", "ωB97X-D3(BJ) relaxations of an anion, with its vibrations, and its single points in four functionals and with spin–orbit coupling, in PySCF, 3 runs (1 to 13 atoms): 4 to 1,422 s each on 4 vCPUs (AMD EPYC).", "search over shapes, conformers and spins, with the learned potential OrbMol-v2 (13 atoms): 30 s on 4 vCPUs (AMD EPYC)."]}